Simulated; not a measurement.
{"formula": "Hf4RuRh3", "space_group": "I4/mmm", "property": "optical response and colour of a metal", "method": {"name": "r²SCAN", "program": "dft", "known_error": "In our tests on 21 metals, its reflectance near 633 nm missed the measured one by 4 percentage points in the median, but by 19 to 28 in copper, TiN and AuAl₂, and in an earlier test by 38 in VN."}, "notes": ["The spectrum is that of independent particles, without local fields or spin–orbit coupling. The free electrons' damping isn't calculated, but taken as 0.1 eV. The transitions between bands are smeared by 0.1 eV, and their lifetimes, which would smooth peaks and dips, are left out.", "A reflectance is a flat surface's at normal incidence, and the colour is that of its mirror reflection in daylight. They and ε are means over polarisations. The film is free-standing and has that mean ε, and the sunlight is AM1.5G. The sphere is far smaller than the wavelength, and a value for a range is a mean over photon energy. The dip is the lowest clear local minimum from 390 to 750 nm, and its place is only rough.", "The lowest plasmon is taken as the first energy at which ε₁ rises through zero with an ε₂ under 2, or under 5 if that zero is sharp. The strongest peak of energy loss can lie far higher. Over 8 eV ε₁ often grazes zero, so the plasmon can be many eV wide, and another zero could have counted. Its energy hasn't been tested against measurement."], "values": {"unscreened_plasma_energy_of_free_electrons_eV": 5.35, "least_unscreened_plasma_energy_over_polarisations_eV": 5.25, "polarisation_of_plasmon_and_onset": "none, as they are those of the mean ε", "lowest_plasmon_eV": 12.33, "interband_onset_eV": null, "reflectance_percent": {"450 nm": 38, "550 nm": 38, "633 nm": 49, "650 nm": 50}, "permittivity_at_633_nm": {"ε1": -0.94, "ε2": 12}, "dip_in_reflectance": {"wavelength_nm": 500, "reflectance_percent": 37}, "interband_ε2": {"0.5 eV": 82, "0.75 eV": 34, "1 eV": 17, "1.25 eV": 13, "1.5 eV": 13, "2 eV": 11, "3 eV": 11, "5 eV": 14}, "plasmonic_quality_−ε1/ε2_at_633_nm": 0.08, "colour_CIELAB": {"L*": 70, "a*": 7, "b*": 3, "C*": 8}, "sunlight_absorbed_by_an_opaque_piece_percent": 42, "daylight_through_a_10_nm_film_percent": 39, "width_of_hyperbolic_range_eV": 0.0, "absorption_of_a_small_sphere_in_water_um2_per_um3": {"400 to 700 nm": 17, "700 to 1350 nm": 7.2}, "mean_interband_ε2_from_800_to_2500_nm": 26}, "structure": {"cell": {"a": 4.527, "c": 13.37}, "sites": [["Hf", "8g", 0, 0.5, 0.1247], ["Ru", "2a", 0, 0, 0], ["Rh", "2b", 0, 0, 0.5], ["Rh", "4e", 0, 0, 0.2447]], "relaxed_in": "r²SCAN", "starting_structure": "a calculated one from the Alexandria database"}, "ground_state": {"method": "r²SCAN", "program": "dft", "energy_above_hull_meV_per_atom": 60, "magnetic_order": "none"}, "notes_on_the_results": {"notes": ["The free electrons' plasma energy is 5.35 eV (5.2 across c and 5.5 along c). The mean ε₁ first rises through zero at 2.07 eV, but with an ε₂ of 11 that is too damped to count as a plasmon. The lowest zero that is sharp, or has little loss, is the plasmon at 12.33 eV.", "Up to 8 eV, the mean ε₂ of the transitions between bands has local peaks of 18 at 4.3 eV and 12 at 6.4 eV. It is already over 1 at 0.3 eV, the lowest energy that is looked at, so no onset is given. A clear window, in which it stays under 1 just above the plasmon, is looked for only where the plasmon lies under 5 eV.", "At 633 nm, by axis, ε is 0.50 + 14i across c and −3.8 + 7.2i along c. Depending on the polarisation, it reflects 47% across c and 51% along c, a contrast of 4 points.", "Between 0.5 and 5 eV, a small sphere of it in water absorbs with its most prominent peak at 2.08 eV, where its cross-section for each volume is 20 μm² per μm³ and ε is −1.6 + 6.8i for the polarisation that absorbs most. By 5 eV that cross-section has risen further, to 38. The sphere's plasmon needs ε₁ near −3.5 and a small ε₂.", "From 4.48 eV to 4.91 eV, ε₁ is negative for one polarisation and positive for another, and that is the widest of several such stretches. But to count as hyperbolic it has to be larger in size than ε₂ in both, and no such range is 0.05 eV wide. Within that stretch it comes nearest at 4.82 eV, where ε is −1.3 + 14i across c and 1.7 + 17i along c."]}, "run_times": {"this_property": ["r²SCAN single point with independent-particle optics (8 atoms, 512 k-points, 170 bands, k·p interpolation between the k-points): 3.3 min on 4 vCPUs (Intel Xeon)."]}}